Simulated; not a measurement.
{"formula": "Ba(AsF6)(BF4)", "space_group": "Pnma", "property": "refractive index and optical absorption", "method": {"name": "r²SCAN by independent particles, moved to HSE06's gap, without excitons, local fields, phonons or spin–orbit coupling", "program": "dft", "known_error": "In our tests on 54 crystals with direct gaps over 1.2 eV, it missed the refractive index measured below the gap by 3% on average, while Abbe numbers were about a quarter too high, and absorption near the edge was often only half the measured."}, "notes": ["The onsets rest on HSE06's gap, which is too narrow in such halides, and leave out excitons, which lower a real edge and so take back part of that error. In our tests on five, that gap lay from 1.5 eV under the measured edge of absorption to 0.3 above it.", "The remaining notes are on the crystal's structure and ground state.", "A crystal with this formula and space group has been made, but this one began from another, predicted structure, and needn't have the same arrangement of atoms.", "The gap of a halide in r²SCAN is typically 25 to 35% too narrow, by our tests."], "caution": "The crystal's structure or ground state is in some doubt; see the notes after the results.", "values": {"refractive_index_at_long_wavelengths": 1.38, "electronic_permittivity": 1.9, "refractive_index_at_589_nm": 1.38, "birefringence_at_long_wavelengths": 0.002, "birefringence_at_589_nm": 0.002, "abbe_number": 110, "onset_of_direct_absorption_at_1_per_μm_eV": 8.91, "onset_above_band_gap_eV": 0.76, "onset_of_direct_absorption_at_10_per_μm_eV": 9.3, "direct_absorption_at_589_nm_per_μm": 0, "efficiency_of_an_ideal_solar_cell_0.5_μm_thick_by_direct_absorption_percent": 0.0}, "structure": {"cell": {"a": 10.522, "b": 6.344, "c": 11.95}, "sites": [["Ba", "4c", 0.2372, 0.25, 0.1106], ["B", "4c", 0.3603, 0.25, 0.4281], ["As", "4c", 0.4817, 0.25, 0.801], ["F", "4c", 0.077, 0.25, 0.815], ["F", "4c", 0.3865, 0.25, 0.9203], ["F", "4c", 0.3245, 0.25, 0.3153], ["F", "4c", 0.4927, 0.25, 0.4353], ["F", "8d", 0.0756, 0.0551, 0.6368], ["F", "8d", 0.1151, 0.5554, 0.2428], ["F", "8d", 0.1887, 0.5709, 0.9807]], "relaxed_in": "r²SCAN", "starting_structure": "a calculated one from the Open Quantum Materials Database"}, "ground_state": {"method": "r²SCAN", "program": "dft", "energy_above_hull_meV_per_atom": 0, "magnetic_order": "none"}, "notes_on_the_results": {"notes": ["Every transition is moved up by 1.58 eV, which makes the least direct gap 8.15 eV, as in HSE06. That is also its band gap.", "The transition across r²SCAN's least direct gap, at Γ, is forbidden or nearly so: its Kane energy 2|p|²/m is under 0.01 eV. The first transition at that point whose mean Kane energy is 1 eV or more lies 0.91 eV higher.", "Direct absorption that is under 1 per μm, but can still matter in a thick piece, begins at the least direct gap of 8.15 eV.", "Some polarisation reaches 1 per μm at 8.65 eV, and at 9.04 eV all of them do, a spread of 0.40 eV. By axis, it is first reached at 8.91 eV along a, 8.85 eV along b and 8.65 eV along c. In between, the strongest absorption falls back to 0.76 per μm, at 8.80 eV.", "Up to 15 eV, the mean ε₂, smoothed by 0.1 eV, has peaks of 1.1 at 9.8 eV, 3.4 at 13.3 eV and 1.8 at 14.5 eV.", "The remaining notes are on the crystal's structure and ground state.", "The crystal's relaxation moved far from the starting structure."]}, "run_times": {"this_property": ["HSE06 single point with band energies (52 atoms, 12 k-points, bands at 6 k-points): 31 s on 32 vCPUs (AMD EPYC).", "r²SCAN single point with independent-particle optics (52 atoms, 24 k-points, 12-point k-mesh for the optics, 405 bands, k·p interpolation between the k-points): 81 s on 16 vCPUs (AMD EPYC).", "r²SCAN single point with independent-particle optics (52 atoms, 24 k-points, 1 k-point for the optics, 141 empty bands): 35 s on 16 vCPUs (AMD EPYC).", "Together these used 47 vCPU-minutes."]}}